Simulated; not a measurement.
{"formula": "AlP", "crystal": "AlP", "space_group": "F-43m", "property": "how much a point defect lowers the lattice thermal conductivity", "of": {"defect": "Fe on Al's site", "site": "4a (0, 0, 0)", "charge": -1, "unpaired_electrons": 4, "masses_amu": {"Fe": 55.8, "Al": 27.0}, "1e20_per_cm3_as_percent_of_the_atoms": 0.2}, "method": {"programs": "VASP 6.6.1, with our own scripts for the relaxations and force constants", "steps": ["The defect's spin and starting structure were taken from a separate search of ours in VASP, among several structures. By that search's energies in r²SCAN, set against HSE06's band edges, this is its stable charge for Fermi levels from 1.54 to 2.28 eV above the valence-band top, in a gap of 2.28 eV.", "The aim was to relax it in r²SCAN in supercells of 64 and 216 sites, and in HSE06 and PBEsol in 64, in a uniform background charge, and to take its force constants from moving the nearby atoms by ±0.02 Å, for its scattering of phonons. The runs have a cutoff of 420 eV and one k-point, away from Γ, but for r²SCAN's relaxation in the small supercell, which has 4 symmetric ones."], "sites_in_the_supercells": {"small": 64, "large": 216}}, "no_result": "No steady minimum was found in r²SCAN, in the small supercell. The last of the 3 structures whose force constants were calculated had another state of the electrons when it was calculated again from fresh orbitals.", "structure": {"host": {"cell_in_Å": {"r²SCAN": {"a": 5.473}, "HSE06": {"a": 5.47}, "PBEsol": {"a": 5.471}}, "sites_in_r²SCAN": [["Al", "4a", 0.0, 0.0, 0.0], ["P", "4c", 0.25, 0.25, 0.25]], "starting_structure": "a measured one from the Crystallography Open Database"}}, "notes": ["VASP prints its BRMIX warning once in a charged cell's first, rough run, since that starts from neutral atoms' density. That one is harmless."], "run_times": ["r²SCAN relaxation in VASP, 3 runs (64 atoms): 245 to 606 s each on 32 vCPUs (AMD EPYC, Intel Xeon).", "r²SCAN relaxation in VASP, 2 runs (64 atoms): 245 to 635 s each on 16 vCPUs (AMD EPYC, Intel Xeon).", "r²SCAN force constants in VASP, 2 runs (64 atoms): 2,418 to 2,587 s each on 16 vCPUs (AMD EPYC)."]}